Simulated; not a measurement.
{"formula": "Sc2RuGa8", "space_group": "P4/mmm", "property": "relaxed structure and formation energy", "method": {"name": "r²SCAN", "program": "dft", "known_error": "On alloys and other crystals with few anions or none in our tests, it missed measured formation enthalpies by 0.05 eV per atom and volumes by 1.5% on average. Its competing phases and elements may have used any of our builds. Put on one zero, their energies agreed within 0.13 meV per atom in nine of ten, but about one magnetic run in fifty ended in another state."}, "notes": ["A learned potential took the relaxation's first steps, and DFT finished it. No distortion of lower symmetry was looked for, except any that an order of spins or orbitals brings, so the crystal may be unstable against one.", "The hull is built from a list of measured and predicted phases of these elements, in the same method. Most of those were relaxed by a learned potential and then loosely by DFT, which in a few left the potential's cell as it was.", "In our tests the cohesive energies of 22 transition metals missed by 0.4 eV per atom on average, and a compound carries its elements' errors in proportion.", "The states at the Fermi level are averaged over about 0.1 eV.", "A label such as Ga1 counts that element's sites, in the structure's order.", "The formation energy is relative to hcp Sc (ferromagnetic in r²SCAN, unlike the real metal; the moments lower that metal by about 40 meV per Sc atom), hcp Ru and α-Ga.", "Our list of phases has no other structure of this formula, so none was compared."], "values": {"formation_energy_eV_per_atom": -0.491, "energy_above_hull_meV_per_atom": 10, "cohesive_energy_eV_per_atom": 3.86, "band_gap_eV": 0.0, "states_at_fermi_level_per_eV_per_atom": 0.27, "unenhanced_sommerfeld_coefficient_mJ_per_K2_per_mol_of_atoms": 0.64, "density_g_per_cm3": 6.7, "volume_Å3_per_atom": 16.86, "magnetic_order": "none", "dimensions_of_bonding": 3, "is_polar": false, "nearest_neighbours_Å": {"Ru–Ga": 2.49, "Ga–Ga": 2.78, "Sc–Ga": 2.88}, "neighbours": {"Sc": "12 Ga (4 at 2.88, 4 at 2.90 and 4 at 2.92 Å) and 1 Ru at 3.39 Å", "Ru": "8 Ga at 2.49 Å and 2 Sc at 3.39 Å", "Ga1": "4 Sc at 2.90 Å and 8 Ga at 2.92 Å [cuboctahedron]", "Ga2": "8 Ga (4 at 2.86 and 4 at 2.92 Å) and 4 Sc at 2.92 Å [cuboctahedron]", "Ga3": "2 Ru at 2.49 Å (112° apart), 7 Ga (1 at 2.78, 2 at 2.86 and 4 at 2.92 Å) and 2 Sc at 2.88 Å"}, "lowest_mixture_of_other_formulas": [{"formula": "RuGa3", "space_group": "P4_2/mnm", "share_of_atoms": 0.364, "formation_energy_eV_per_atom": -0.398, "structure_is_from": "the Materials Project"}, {"formula": "ScGa3", "space_group": "Pm-3m", "share_of_atoms": 0.364, "formation_energy_eV_per_atom": -0.513, "structure_is_from": "the Materials Project"}, {"formula": "ScGa2", "space_group": "Imma", "share_of_atoms": 0.273, "formation_energy_eV_per_atom": -0.624, "structure_is_from": "the Materials Project"}], "energy_above_that_mixture_meV_per_atom": 10}, "structure": {"cell": {"a": 4.136, "c": 10.842}, "sites": [["Sc", "2g", 0, 0, 0.3125], ["Ru", "1a", 0, 0, 0], ["Ga", "2e", 0, 0.5, 0.5], ["Ga", "2h", 0.5, 0.5, 0.3099], ["Ga", "4i", 0, 0.5, 0.128]], "relaxed_in": "r²SCAN", "before_relaxation": {"source": "a calculated one from the Alexandria database", "space_group": "P4/mmm", "cell": {"a": 4.178, "c": 10.931}, "sites": [["Sc", "2g", 0, 0, 0.3124], ["Ru", "1a", 0, 0, 0], ["Ga", "2e", 0, 0.5, 0.5], ["Ga", "2h", 0.5, 0.5, 0.312], ["Ga", "4i", 0, 0.5, 0.1287]]}}, "notes_on_the_results": {"notes": ["The relaxed crystal is itself among the listed phases, one from Alexandria.", "No lower state came from starting with parallel or opposed spins."]}, "run_times": {"relaxation_and_ground_state": ["The learned potential PET-MAD, first guess at the structure, which DFT may not use (11 atoms): 12 s on 4 vCPUs (AMD EPYC).", "r²SCAN single point, 7 runs (11 atoms): from 4 s (200 k-points, light settings) to 11 s (64 k-points, spin-polarised) on 4 vCPUs (AMD EPYC), summing to 54 s.", "r²SCAN single point, 3 runs (22 atoms, spin-polarised, light settings): from 12 s (100 k-points) to 17 s (128 k-points) on 16 vCPUs (AMD EPYC), summing to 42 s.", "r²SCAN relaxation, 2 runs (11 atoms): 7 s (196 k-points, 4 steps) and 10 s (486 k-points, 5 steps) on 16 vCPUs (AMD EPYC).", "r²SCAN single point with band energies (11 atoms, 256 k-points, bands at 126 k-points): 9 s on 16 vCPUs (AMD EPYC).", "Together these used 23 vCPU-minutes."]}}